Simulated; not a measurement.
{"formula": "Sc2MnAl", "space_group": "P4/mmm", "property": "magnetic ground state among collinear orders", "method": {"name": "r²SCAN", "program": "dft", "known_error": "On metals of V to Ni other than oxides and halides in our tests, it told rightly whether a magnet has a net moment or is an antiferromagnet in 82 of 96, made strong magnets' net moments 14% too large on average, and gave moments to 13 of 22 that have no magnetic order. Its competing phases and elements may have used any of our builds. Put on one zero, their energies agreed within 0.13 meV per atom in nine of ten, but about one magnetic run in fifty ended in another state."}, "notes": ["The moments are spins alone, and a site's is that within a sphere whose radius is about 0.4 of its atom's shortest bond.", "Moments that are too large can reverse the polarisation's sign, as they do in iron.", "In our tests r²SCAN made most magnetic metals' net moments too large, a few by over half. A weak moment can be several times too large, and even a large one may not be real."], "caution": "Some of these results are doubtful; see the notes after them.", "structure": {"cell": {"a": 3.403, "c": 6.692}, "sites": [["Sc", "2g", 0, 0, 0.2442], ["Mn", "1c", 0.5, 0.5, 0], ["Al", "1d", 0.5, 0.5, 0.5]], "relaxed_in": "r²SCAN", "starting_structure": "a calculated one from the Alexandria database"}, "values": {"magnetic_order": "ferromagnetic", "kind_of_order_is_decided_in_this_method": false, "net_moment_μB_per_formula_unit": 3.01, "magnetisation_T": 0.45, "site_moments_μB": {"Sc": -0.26, "Mn": 3.88}, "spin_polarisation_at_fermi_level_percent": -36, "list_of_orders": [{"order": "parallel spins", "energy_meV_per_magnetic_atom": 0}, {"order": "spins opposed in none of the Mn–Mn pairs at 3.40 Å and all at 6.69 Å", "energy_meV_per_magnetic_atom": 7.3}, {"order": "spins opposed in 1/4 of the Mn–Mn pairs at 3.40 Å and all at 6.69 Å", "energy_meV_per_magnetic_atom": 116}, {"order": "spins opposed in half of the Mn–Mn pairs at 3.40 Å and all at 6.69 Å", "energy_meV_per_magnetic_atom": 138}, {"order": "spins opposed in all of the Mn–Mn pairs at 3.40 Å and none at 6.69 Å", "energy_meV_per_magnetic_atom": 295}]}, "ground_state": {"method": "r²SCAN", "program": "dft", "energy_above_hull_meV_per_atom": 37}, "notes_on_the_results": {"notes": ["By their coarse meshes of k-points, the list's energies can be several meV off.", "The polarisation is averaged over about 0.1 eV, and is negative since it favours the minority spin.", "The magnetic order is undecided, since the lowest states are too close to rank with confidence. One of them has opposed spins and no net moment, and the values are for another. The opposed moments on Sc are too small to count in the order's name, and over 0.5 μB they would make it ferrimagnetic.", "This is the lowest state found from seven collinear starts. The list's distances and energies, per Mn, are from rougher runs with fewer k-points, on the structure relaxed from parallel spins. With the two compared states relaxed and with the full k-points, the best other state lies 2.8 meV per Mn higher. The list leaves out further states, from +173 up."]}}